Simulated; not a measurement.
{"formula": "WMnP", "space_group": "P2_1/m", "property": "relaxed structure and formation energy", "method": {"name": "r²SCAN", "program": "our DFT code", "known_error": "On magnetic metals in our tests, it missed measured formation enthalpies by 0.08 eV per atom and volumes by 2% on average. Its competing phases and elements may have used any of our builds. Put on one zero, their energies agreed within 0.13 meV per atom in nine of ten, but about one magnetic run in fifty ended in another state."}, "notes": ["A learned potential took the relaxation's first steps, and DFT finished it. No distortion of lower symmetry was looked for, except any that an order of spins or orbitals brings, so the crystal may be unstable against one.", "The values with spin–orbit coupling rest on a further run, with no atom moved and the spins started along c. All the others leave it out. In our tests on six compounds, our DFT code and VASP differed by 0.01 eV per atom on average in the coupling's effect on the formation energy.", "The hull is built from a list of measured and predicted phases of these elements, in the same method. Most of those were relaxed by a learned potential and then loosely by DFT, which in a few left the potential's cell as it was.", "In our tests the cohesive energies of 22 transition metals missed by 0.4 eV per atom on average, and a compound carries its elements' errors in proportion.", "The states at the Fermi level are averaged over about 0.1 eV.", "A label such as W1 counts that element's sites, in the structure's order.", "The formation energy is relative to bcc W, antiferromagnetic δ-Mn (lower in r²SCAN than its usual form) and black P (measured enthalpies usually start from red P or else from white P, which lies higher).", "r²SCAN can give a metal moments that are too large, or that the real one lacks, and can choose the wrong order."], "structure": {"cell": {"a": 6.016, "b": 3.638, "c": 10.323, "beta": 90.17}, "sites": [["W", "2e", 0.0306, 0.25, 0.2184], ["W", "2e", 0.5438, 0.25, 0.116], ["W", "2e", 0.6465, 0.25, 0.4151], ["Mn", "2e", 0.0004, 0.25, 0.5867], ["Mn", "2e", 0.1371, 0.25, 0.9639], ["Mn", "2e", 0.6304, 0.25, 0.7035], ["P", "2e", 0.2435, 0.25, 0.4195], ["P", "2e", 0.2596, 0.25, 0.7524], ["P", "2e", 0.7567, 0.25, 0.9128]], "relaxed_in": "r²SCAN", "before_relaxation": {"source": "a calculated one from the Alexandria database", "space_group": "P2_1/m", "cell": {"a": 5.937, "b": 3.726, "c": 10.147, "beta": 90.42}, "sites": [["W", "2e", 0.0199, 0.25, 0.2107], ["W", "2e", 0.5267, 0.25, 0.1198], ["W", "2e", 0.6533, 0.25, 0.4189], ["Mn", "2e", 0.0077, 0.25, 0.5852], ["Mn", "2e", 0.1445, 0.25, 0.9602], ["Mn", "2e", 0.6376, 0.25, 0.7057], ["P", "2e", 0.2415, 0.25, 0.4116], ["P", "2e", 0.2689, 0.25, 0.75], ["P", "2e", 0.7688, 0.25, 0.918]]}}, "values": {"formation_energy_eV_per_atom": -0.291, "energy_above_hull_meV_per_atom": 127, "cohesive_energy_eV_per_atom": 5.15, "band_gap_eV": 0.0, "states_at_fermi_level_per_eV_per_atom": 0.61, "unenhanced_sommerfeld_coefficient_mJ_per_K2_per_mol_of_atoms": 1.43, "density_g_per_cm3": 11.9, "volume_Å3_per_atom": 12.55, "magnetic_order": "antiferromagnetic", "kind_of_order_is_decided_in_this_method": true, "net_moment_μB_per_formula_unit": 0.0, "formation_energy_with_spin_orbit_eV_per_atom": -0.273, "band_gap_with_spin_orbit_eV": 0.0, "states_at_fermi_level_with_spin_orbit_per_eV_per_atom": 0.6, "dimensions_of_bonding": 3, "is_polar": false, "nearest_neighbours_Å": {"Mn–P": 2.27, "W–P": 2.43}, "neighbours": {"W1": "5 P (1 at 2.44, 2 at 2.54 and 2 at 2.61 Å), 7 Mn at 2.71 to 2.85 Å and 3 W (1 at 3.08, 1 at 3.11 and 1 at 3.27 Å)", "W2": "5 P (1 at 2.46, 2 at 2.56 and 2 at 2.58 Å), 5 Mn (2 at 2.77, 2 at 2.81 and 1 at 2.90 Å) and 5 W at 3.05 to 3.27 Å", "W3": "5 P (1 at 2.43, 2 at 2.57 and 2 at 2.58 Å), 6 Mn at 2.75 to 2.98 Å and 4 W (3 at 3.08 and 1 at 3.15 Å)", "Mn1": "4 P (1 at 2.27, 1 at 2.31 and 2 at 2.34 Å), 3 Mn (1 at 2.54 and 2 at 2.55 Å) and 5 W (2 at 2.72, 1 at 2.77 and 2 at 2.80 Å) [MnP₄ tetrahedron, angles 97 to 116°]", "Mn2": "4 P (3 at 2.31 and 1 at 2.35 Å), 2 Mn at 2.57 Å and 6 W at 2.71 to 2.90 Å [MnP₄ tetrahedron, angles 96 to 116°]", "Mn3": "4 P (2 at 2.29 and 2 at 2.35 Å), 1 Mn at 2.54 Å and 7 W at 2.75 to 2.98 Å [MnP₄ tetrahedron, angles 96 to 116°]", "P1": "5 Mn (1 at 2.27, 2 at 2.34 and 2 at 2.35 Å) and 4 W (1 at 2.43, 1 at 2.44 and 2 at 2.58 Å)", "P2": "3 Mn (1 at 2.29 and 2 at 2.31 Å) and 6 W (2 at 2.54, 2 at 2.56 and 2 at 2.57 Å) [PMn₃W₆ tricapped trigonal prism]", "P3": "4 Mn (1 at 2.29, 2 at 2.31 and 1 at 2.35 Å) and 5 W (1 at 2.46, 2 at 2.58 and 2 at 2.61 Å)"}, "lowest_mixture_of_other_formulas": [{"formula": "Mn2P", "space_group": "Pnma", "share_of_atoms": 0.5, "formation_energy_eV_per_atom": -0.553, "structure_is_by_analogy": true}, {"formula": "WP", "space_group": "P-6m2", "share_of_atoms": 0.333, "formation_energy_eV_per_atom": -0.426, "structure_is_by_analogy": true}, {"formula": "W", "share_of_atoms": 0.167}], "energy_above_that_mixture_meV_per_atom": 127}, "notes_on_the_results": {"notes": ["Through its 5 P, W1 shares edges with 5 W and 7 Mn, and corners with 11 W (W–P–W 120 to 141°) and 5 Mn. Through its 5 P, W2 shares edges with 7 W and 5 Mn, and corners with 8 W (W–P–W 134 to 141°) and 8 Mn. Through its 5 P, W3 shares edges with 6 W and 6 Mn, and corners with 7 W (W–P–W 120 to 139°) and 9 Mn. Through its 4 P, Mn1 shares edges with 5 W and 3 Mn, and corners with 8 W and 8 Mn (Mn–P–Mn 102 to 142°). Through its 4 P, Mn2 shares edges with 6 W and 2 Mn, and corners with 9 W and 7 Mn (Mn–P–Mn 104 to 128°). Through its 4 P, Mn3 shares edges with 7 W and 1 Mn, and corners with 5 W and 11 Mn (Mn–P–Mn 102 to 142°).", "Another structure of this formula, one built by analogy with a form of WCoP, in space group Pnma, lies 20 meV per atom below the crystal. That structure has a formation energy of −0.311 eV per atom and 12.6 Å³ per atom, and is listed with 12 atoms in its primitive cell. On its own mesh of k-points, that structure's gap is zero in r²SCAN (a full calculation may find another magnetic order, and a gap that differs by about 1 eV).", "The Mn₂P in the mixture lies 18 meV per atom below a measured form, which is in space group P-62m (COD 1539073)."]}, "run_times": {"relaxation_and_ground_state": ["The learned potential PET-OMat, first guess at the structure, which DFT may not use (18 atoms): 9 s on 4 vCPUs (AMD EPYC).", "Our DFT code, r²SCAN single point (18 atoms, 48 k-points, spin-polarised): 4.3 min on 16 vCPUs (Intel Xeon).", "Our DFT code, r²SCAN relaxation, 6 runs: from 50 s (18 atoms, 160 k-points, 10 steps) to 4.8 min (36 atoms, 80 k-points, spin-polarised, 15 steps) on 16 vCPUs (Intel Xeon), summing to 15 min.", "Our DFT code, r²SCAN single point, 54 runs: from 9 s (18 atoms, 192 k-points, spin-polarised, light settings) to 2.1 min (36 atoms, 216 k-points, spin-polarised) on 16 vCPUs, summing to 39 min.", "Our DFT code, r²SCAN single point with band energies (36 atoms, 216 k-points, bands at 159 k-points, spin-polarised): 3.3 min on 16 vCPUs (Intel Xeon).", "Our DFT code, r²SCAN single point with density of states (36 atoms, 48 k-points, 384-point k-mesh for the density of states, spin-polarised): 40 s on 16 vCPUs (AMD EPYC).", "Our DFT code, r²SCAN+SOC single point with density of states (36 atoms, 48 k-points, 384-point k-mesh for the density of states): 5.2 min on 16 vCPUs (Intel Xeon).", "Together these used 18 vCPU-hours."]}}